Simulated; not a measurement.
{"formula": "LiTl3Pa2Se6", "space_group": "C2/m", "property": "relaxed structure and formation energy", "method": {"name": "r²SCAN+rVV10", "program": "dft", "known_error": "On compounds of Pa to Cm in our tests, with or without rVV10, it missed over 50 measured formation enthalpies by 0.07 to 0.08 eV per atom and 147 volumes by 2.2% on average. Its competing phases and elements may have used any of our builds. Put on one zero, their energies agreed within 0.13 meV per atom in nine of ten, but about one magnetic run in fifty ended in another state."}, "notes": ["A learned potential took the relaxation's first steps, and DFT finished it. No distortion of lower symmetry was looked for, except any that an order of spins or orbitals brings, so the crystal may be unstable against one.", "The values with spin–orbit coupling rest on a further run, with no atom moved and the spins started along c. All the others leave it out. With Pa to Cm we haven't tested the coupling's effect on the formation energy against measurement, and it can differ much between functionals and between programs.", "The hull is built from a list of measured and predicted phases of these elements, in the same method. Most of those were relaxed by a learned potential and then loosely by DFT, which in a few left the potential's cell as it was.", "In our tests the cohesive energies of Th to Cm missed by up to 1 eV per atom.", "Without spin–orbit coupling, which lowers free atoms of Tl, Pb, Bi and Po, the cohesive energy is too high.", "A label such as Tl1 counts that element's sites, in the structure's order.", "The formation energy is relative to bcc Li, hcp Tl, tetragonal Pa and trigonal Se.", "Our list of phases has no other structure of this formula, so none was compared.", "Few compounds of Pa have been made, so a missing competing phase is likelier than usual.", "A partly filled 5f shell has several states in r²SCAN, and a calculation can end in one that is up to 0.1 eV per atom above the lowest, with another gap and another ranking of the magnetic orders.", "The moments on protactinium are the spins alone, without the orbital moment, which opposes the spin and is usually as large or larger. The real moments on protactinium, and their order, may be quite different, or they may vanish.", "Protactinium has no stable isotope, so this crystal is radioactive.", "Its gap is called direct or indirect in the zone of the magnetic cell, which is twice as large as the crystal's primitive cell and folds its bands. r²SCAN puts the filled 5f levels of protactinium too high and the empty ones too low, so the real gap may be much wider than r²SCAN's.", "Its band edges weren't searched for again with spin–orbit coupling, so its gap with that may be too wide. Its two gaps alone don't show whether spin–orbit coupling has inverted the bands.", "With spin–orbit coupling a gap in r²SCAN+rVV10 is usually too narrow, unless the bands are inverted, so it needn't be nearer the real one than the gap without.", "r²SCAN+rVV10 can choose the wrong magnetic order, or give one to a crystal that really has none."], "caution": "Some of these results are doubtful; see the notes after them.", "structure": {"cell": {"a": 19.593, "b": 4.215, "c": 8.996, "beta": 111.03}, "sites": [["Li", "2a", 0, 0, 0], ["Tl", "2c", 0, 0, 0.5], ["Tl", "4i", 0.3442, 0, 0.1734], ["Pa", "4i", 0.34, 0, 0.685], ["Se", "4i", 0.1622, 0, 0.1024], ["Se", "4i", 0.1776, 0, 0.5513], ["Se", "4i", 0.4874, 0, 0.7721]], "relaxed_in": "r²SCAN+rVV10", "before_relaxation": {"source": "a calculated one from the Alexandria database", "space_group": "C2/m", "cell": {"a": 19.729, "b": 4.171, "c": 9.163, "beta": 111.36}, "sites": [["Li", "2a", 0, 0, 0], ["Tl", "2c", 0, 0, 0.5], ["Tl", "4i", 0.3431, 0, 0.1688], ["Pa", "4i", 0.338, 0, 0.6793], ["Se", "4i", 0.1627, 0, 0.109], ["Se", "4i", 0.1781, 0, 0.5517], ["Se", "4i", 0.4852, 0, 0.7724]]}}, "values": {"formation_energy_eV_per_atom": -1.152, "energy_above_hull_meV_per_atom": 42, "cohesive_energy_eV_per_atom": 4.37, "band_gap_eV": 0.5, "gap_is_direct": false, "least_direct_gap_eV": 0.51, "density_g_per_cm3": 7.45, "volume_Å3_per_atom": 28.9, "magnetic_order": "antiferromagnetic", "kind_of_order_is_decided_in_this_method": true, "net_moment_μB_per_formula_unit": 0.0, "formation_energy_with_spin_orbit_eV_per_atom": -1.114, "band_gap_with_spin_orbit_eV": 0.32, "dimensions_of_bonding": 3, "is_polar": false, "nearest_neighbours_Å": {"Pa–Se": 2.71, "Li–Se": 2.89, "Tl–Se": 3.16}, "neighbours": {"Li": "6 Se (4 at 2.89 and 2 at 2.98 Å) [LiSe₆ octahedron, angles 86 to 94°]", "Tl1 and Tl2": "6 Se at 3.16 to 3.39 Å [TlSe₆ octahedron, angles 75 to 107°]", "Pa": "6 Se at 2.71 to 2.97 Å [PaSe₆ octahedron, angles 83 to 95°]", "Se1": "2 Pa at 2.86 Å, 1 Li at 2.98 Å and 3 Tl (2 at 3.22 and 1 at 3.39 Å)", "Se2": "3 Pa (2 at 2.92 and 1 at 2.97 Å) and 3 Tl (1 at 3.34 and 2 at 3.39 Å)", "Se3": "1 Pa at 2.71 Å, 2 Li at 2.89 Å and 3 Tl (1 at 3.16 and 2 at 3.31 Å)"}, "shortest_distances_of_other_pairs_Å": {"Li–Pa": 3.99, "Tl–Tl": 4.0}, "lowest_mixture_of_other_formulas": [{"formula": "Tl2PaSe3", "space_group": "Fddd", "share_of_atoms": 0.75, "formation_energy_eV_per_atom": -1.08, "structure_is_from": "Alexandria"}, {"formula": "Li2PaSe3", "space_group": "Fddd", "share_of_atoms": 0.25, "formation_energy_eV_per_atom": -1.537, "structure_is_by_analogy": true}], "energy_above_that_mixture_meV_per_atom": 42}, "notes_on_the_results": {"notes": ["Through its 6 Se, Li shares edges with 2 Li, 6 Tl and 4 Pa, and corners with 6 Tl. Through its 6 Se, Tl1 shares edges with 2 Li, 6 Tl and 4 Pa, and corners with 4 Li and 2 Pa. Through its 6 Se, Tl2 shares edges with 2 Li, 6 Tl and 4 Pa, and corners with 1 Li and 5 Pa. Through its 6 Se, Pa shares edges with 2 Li, 6 Tl and 4 Pa, and corners with 6 Tl.", "Against the structure on which the magnetic orders were first compared, the lowest one's relaxation strains the crystal by up to 2.8% and shifts atoms by up to 0.05 Å."]}, "run_times": {"relaxation_and_ground_state": ["The learned potential PET-MAD, first guess at the structure, which DFT may not use (12 atoms): 18 s on 4 vCPUs (Intel Xeon).", "r²SCAN+rVV10 single point (12 atoms, 36 k-points, spin-polarised): 48 s on 4 vCPUs (Intel Xeon).", "r²SCAN+rVV10 single point, 15 runs (light settings): from 13 s (12 atoms, 96 k-points) to 73 s (24 atoms, 60 k-points, spin-polarised) on 16 vCPUs, summing to 7.7 min.", "r²SCAN+rVV10 relaxation, 4 runs (spin-polarised): from 66 s (12 atoms, 288 k-points, 2 steps) to 3.3 min (24 atoms, 144 k-points, 2 steps) on 16 vCPUs (Intel Xeon), summing to 8.8 min.", "r²SCAN+rVV10 single point with band energies, 3 runs (24 atoms, spin-polarised): from 56 s (18 k-points, bands at 14 k-points) to 6.8 min (144 k-points, bands at 139 k-points) on 16 vCPUs (Intel Xeon), summing to 13 min.", "r²SCAN+rVV10+SOC single point with band energies (24 atoms, 18 k-points, bands at 14 k-points): 4.1 min on 16 vCPUs (Intel Xeon).", "Together these used 9.2 vCPU-hours."]}}